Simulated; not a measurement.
{"material": "Ga0.75Sc0.25N with Lu on 8.33% of the cation sites, stress-free", "wanted": "its permittivity, stiffness and piezoelectric constants", "series": ["Wurtzites with 4 Lu on cation sites, in a cell of 48 formula units, stress-free: the host changes", "Ga0.75Sc0.25N with 4 X on cation sites, in a cell of 48 formula units, stress-free: the element X changes", "Ga0.75Sc0.25N with n Lu on cation sites, in a cell of 48 formula units, stress-free: the number n changes"], "method": "Plane-wave PAW DFT in our DFT code, at 0 K, in a neutral periodic cell of 48 formula units, Ga32Sc12Lu4N48, with a smooth cutoff centred at 570 eV (510 in HSE06). Structures were searched with the learned potential PET-MAD, and relaxed on the forces of r²SCAN+rVV10. The cations are in one fixed quasi-random arrangement. The cell's a and c are relaxed, and it keeps its hexagonal shape. Values in r²SCAN, PBEsol, LDA and HSE06 are each relaxed again in that functional, on its own lattice. Gaps are between the last filled and the first empty level on four k-points that include Γ, after a search for lower electronic states. Optical permittivities and Born charges are by perturbation theory, on k-points that our DFT code refines. The ions' harmonic response, the stiffness and the Berry phases are by finite differences on a shifted 2×2×2 k-mesh, and in HSE06 on those four points.", "definitions": "Permittivities are relative and at fixed strain, stiffnesses are at fixed field, and piezoelectric constants are the proper ones. All are those of one domain, with no part from moving walls, hopping defects or a change of phase. Axis 3 is c, from a cation to the anion that it bonds along c, and the tensors are averaged about it. d33f = e33/C33 and e31f = e31 − e33·C13/C33 are a clamped film's, kt² = e33²/(e33² + ε₀·ε33·C33), and the sound speed is the longitudinal one at open circuit. The effective polar frequency is that at which one vibration with all the Born charges' strength would give the ions' part of the permittivity. The shifts are means along axis 3, for a field or a strain along it, and linearity is tested only there. Coordinations are Hoppe's effective ones.", "known_errors": ["Mean errors of r²SCAN+rVV10 against measurements at room temperature, with marks that were set beforehand: undoped wurtzites' stiffness, 5% on 15 values (mark 10%); undoped wurtzites' piezoelectric constants, 17% on 6 values (mark 20%); undoped wurtzites' static permittivity, 8% on 5 values (mark 15%); d33 in wurtzite alloys other than AlScN, 57% on 4 values (mark 30%), which misses; their gain in d33, 37% on 6 changes with doping (mark 50%); wurtzites' optical permittivity, 12% on 11 values (mark 10%) and 37% on 5 changes with doping (mark 50%), which misses.", "For GaN alone, the sizes were off by these amounts: static permittivity +0 to +1% (2 values); stiffness −2 to +5% (5 values); optical permittivity +1% (1 value).", "Most alloys' measured values are films' or resonators', and laboratories differ by up to about half, so that error may not all be the method's. Strained films, GaN's piezoelectric constants and hosts other than AlN, GaN and ZnO weren't checked against measurements.", "Against denser k-meshes, in three alloys, the semilocal permittivities, stiffnesses and e33 moved by 0.2% at most, and the shears' e by under 2%.", "In 8 polar cells VASP, along our DFT code's patterns of shifts, differed on average by 12.6% in the ions' part of ε33, 1.2% in e33 and 0.3% in C33.", "In 12 nitride alloys, the standard deviation between two or three quasi-random arrangements was 0 to 8% in e33, 1 to 12% in d33f and 0 to 5% in ε33."], "phases": {"wurtzite": {"static_permittivity_33": {"r²SCAN+rVV10": 13.49, "r²SCAN": 13.51, "PBEsol": 14.26, "LDA": 13.91, "HSE06": 13.07}, "static_permittivity_11": {"r²SCAN+rVV10": 10.63, "r²SCAN": 10.7, "PBEsol": 11.24, "LDA": 10.93, "HSE06": 10.29}, "optical_permittivity_33": {"r²SCAN+rVV10": 5.93, "r²SCAN": 5.91, "PBEsol": 6.47, "LDA": 6.37, "HSE06": 5.52}, "optical_permittivity_11": {"r²SCAN+rVV10": 5.78, "r²SCAN": 5.76, "PBEsol": 6.28, "LDA": 6.19, "HSE06": 5.38}, "e33_C_per_m2": {"r²SCAN+rVV10": 1.9, "r²SCAN": 1.79, "PBEsol": 1.88, "LDA": 2.0, "HSE06": 1.82}, "e31_C_per_m2": {"r²SCAN+rVV10": -0.56, "r²SCAN": -0.53, "PBEsol": -0.55, "LDA": -0.59, "HSE06": -0.53}, "e15_C_per_m2": {"r²SCAN+rVV10": -0.27, "r²SCAN": -0.24, "PBEsol": -0.26, "LDA": -0.28, "HSE06": -0.25}, "d33_pm_per_V": {"r²SCAN+rVV10": 14.3, "r²SCAN": 13.1, "PBEsol": 15.2, "LDA": 15.8, "HSE06": 13.2}, "d31_pm_per_V": {"r²SCAN+rVV10": -5.5, "r²SCAN": -5.0, "PBEsol": -5.8, "LDA": -6.0, "HSE06": -5.0}, "d15_pm_per_V": {"r²SCAN+rVV10": -3.5, "r²SCAN": -3.1, "PBEsol": -3.6, "LDA": -3.7, "HSE06": -3.1}, "d33f_pm_per_V": {"r²SCAN+rVV10": 8.36, "r²SCAN": 7.87, "PBEsol": 8.81, "LDA": 8.92, "HSE06": 7.94}, "e31f_C_per_m2": {"r²SCAN+rVV10": -1.59, "r²SCAN": -1.46, "PBEsol": -1.58, "LDA": -1.72, "HSE06": -1.48}, "thickness_coupling_kt2_percent": {"r²SCAN+rVV10": 11.7, "r²SCAN": 10.6, "PBEsol": 11.6, "LDA": 12.7, "HSE06": 11.1}, "C33_GPa": {"r²SCAN+rVV10": 227, "r²SCAN": 228, "PBEsol": 214, "LDA": 224, "HSE06": 230}, "C11_GPa": {"r²SCAN+rVV10": 278, "r²SCAN": 277, "PBEsol": 265, "LDA": 281, "HSE06": 283}, "C12_GPa": {"r²SCAN+rVV10": 143, "r²SCAN": 138, "PBEsol": 136, "LDA": 148, "HSE06": 139}, "C13_GPa": {"r²SCAN+rVV10": 123, "r²SCAN": 119, "PBEsol": 118, "LDA": 127, "HSE06": 120}, "C44_GPa": {"r²SCAN+rVV10": 77, "r²SCAN": 77, "PBEsol": 72, "LDA": 75, "HSE06": 80}, "sound_speed_along_c_km_per_s": {"r²SCAN+rVV10": 6.67, "r²SCAN": 6.66, "PBEsol": 6.46, "LDA": 6.57, "HSE06": 6.7}, "gap_eV": {"r²SCAN+rVV10": 2.76, "r²SCAN": 2.77, "PBEsol": 2.32, "LDA": 2.51, "HSE06": 3.53}, "lattice_constants_A": {"r²SCAN+rVV10": [3.316, 5.194], "r²SCAN": [3.322, 5.213], "PBEsol": [3.317, 5.196], "LDA": [3.287, 5.145], "HSE06": [3.323, 5.209]}, "what_explains_them_in_r²SCAN+rVV10": {"c_over_a": 1.566, "mean_u": 0.388, "least_and_most_buckling_of_a_column_A": [0.42, 0.66], "volume_per_cation_site_A3": 24.74, "density_g_per_cm3": 5.793, "by_element": {"Ga": {"coordination": 4.0, "bond_A": 1.961, "bader_charge_e": 1.64, "born_charge_11_33_e": [2.71, 2.8], "shift_against_N_pm_per_MV_per_cm": 0.28, "shift_against_N_pm_per_percent_of_strain": 0.84}, "Lu": {"coordination": 4.0, "bond_A": 2.155, "bader_charge_e": 1.94, "born_charge_11_33_e": [2.84, 3.2], "shift_against_N_pm_per_MV_per_cm": 0.47, "shift_against_N_pm_per_percent_of_strain": 2.67}, "Sc": {"coordination": 4.0, "bond_A": 2.084, "bader_charge_e": 1.89, "born_charge_11_33_e": [3.04, 3.34], "shift_against_N_pm_per_MV_per_cm": 0.46, "shift_against_N_pm_per_percent_of_strain": 2.36}, "N": {"coordination": 3.9, "bond_A": 1.996, "bader_charge_e": -1.73, "born_charge_11_33_e": [-2.81, -2.97]}}, "largest_shear_stress_that_the_held_shape_leaves_GPa": 0.3, "effective_polar_frequency_11_33_per_cm": [532, 451], "ions'_part_of_the_permittivity_33": {"linear": 7.56, "between fields of ±1 MV/cm": 7.56}, "with_the_ions_clamped": {"e33_C_per_m2": -0.84, "C33_GPa": 359}, "ions'_part_of_e33_C_per_m2": {"linear": 2.74, "between strains of ±0.5%": 2.73}}}}, "changes": {"from": "GaN with Sc on 25% of the cation sites, stress-free", "the wurtzite phase's static permittivity along c": {"r²SCAN+rVV10": 0.99, "r²SCAN": 0.94, "PBEsol": 1.05, "LDA": 1.09, "HSE06": 0.94, "methods_agree_on_the_sign": "yes"}, "the wurtzite phase's e33, in C/m²": {"r²SCAN+rVV10": 0.38, "r²SCAN": 0.36, "PBEsol": 0.4, "LDA": 0.42, "HSE06": 0.37, "methods_agree_on_the_sign": "yes"}, "the wurtzite phase's d33 with its plane clamped, in pm/V": {"r²SCAN+rVV10": 2.72, "r²SCAN": 2.57, "PBEsol": 3.03, "LDA": 3.05, "HSE06": 2.61, "methods_agree_on_the_sign": "yes"}, "the wurtzite phase's thickness coupling kt², in %": {"r²SCAN+rVV10": 4.5, "r²SCAN": 4.2, "PBEsol": 4.8, "LDA": 5.2, "HSE06": 4.4, "methods_agree_on_the_sign": "yes"}, "the wurtzite phase's C33, in GPa": {"r²SCAN+rVV10": -42, "r²SCAN": -42, "PBEsol": -42, "LDA": -45, "HSE06": -43, "methods_agree_on_the_sign": "yes"}}, "r²SCAN+rVV10_structure_of_the_wurtzite_phase": {"cell_A": [[9.949, 0.0, 0.0], [0.0, 11.488, 0.0], [0.0, 0.0, 10.389]], "fractional_positions": {"Ga": "0.0009 0.0026 0.0010; 0.1636 0.2487 0.0058; 0.0000 0.1617 0.2510; 0.1635 0.4069 0.2527; 0.9951 0.9985 0.5015; 0.1569 0.2473 0.5001; 0.9974 0.1562 0.7525; 0.0002 0.4927 0.0064; 0.1603 0.9208 0.2547; 0.9988 0.5034 0.5028; 0.1602 0.7533 0.5106; 0.9921 0.6713 0.7536; 0.1626 0.9195 0.7480; 0.3336 0.1726 0.2606; 0.5043 0.4104 0.2593; 0.5085 0.2468 0.5025; 0.3320 0.4971 0.0139; 0.4994 0.7567 0.9984; 0.5066 0.9227 0.2545; 0.5071 0.7545 0.5033; 0.5000 0.9168 0.7477; 0.8391 0.2440 0.0029; 0.6668 0.1628 0.2540; 0.6717 0.9977 0.5045; 0.8343 0.2387 0.5017; 0.6725 0.1584 0.7499; 0.8335 0.7580 0.9995; 0.8322 0.9242 0.2528; 0.6694 0.5050 0.5080; 0.8345 0.7528 0.5057; 0.6708 0.6812 0.7513; 0.8379 0.9171 0.7501", "Lu": "0.1676 0.4153 0.7521; 0.0008 0.6711 0.2448; 0.8362 0.4098 0.7351; 0.6672 0.5052 0.9902", "Sc": "0.1627 0.7519 0.9830; 0.3263 0.0012 0.0104; 0.4981 0.2501 0.9988; 0.3328 0.9960 0.4813; 0.3306 0.1581 0.7390; 0.4991 0.4161 0.7375; 0.3346 0.6764 0.2430; 0.3319 0.5006 0.4797; 0.3402 0.6697 0.7428; 0.6705 0.9969 0.9931; 0.8313 0.4074 0.2577; 0.6641 0.6738 0.2501", "N": "0.9995 0.0012 0.1908; 0.1659 0.2438 0.1958; 0.9981 0.1611 0.4383; 0.1513 0.4099 0.4426; 0.9991 0.9967 0.6890; 0.1520 0.2378 0.6856; 0.0020 0.1653 0.9427; 0.1683 0.4163 0.9616; 0.0044 0.4885 0.1940; 0.1719 0.7674 0.1807; 0.9989 0.6684 0.4530; 0.1499 0.9115 0.4419; 0.0032 0.5167 0.6881; 0.1567 0.7548 0.7036; 0.9849 0.6574 0.9468; 0.1582 0.9255 0.9350; 0.3329 0.0051 0.2193; 0.5013 0.2476 0.2026; 0.3330 0.1791 0.4504; 0.5151 0.4117 0.4504; 0.3321 0.9853 0.6838; 0.5125 0.2395 0.6906; 0.3230 0.1689 0.9411; 0.4839 0.4185 0.9377; 0.3340 0.4905 0.2106; 0.5006 0.7666 0.1858; 0.3325 0.6833 0.4484; 0.5163 0.9136 0.4410; 0.3358 0.5036 0.6756; 0.5122 0.7585 0.6890; 0.3421 0.6597 0.9501; 0.4921 0.9157 0.9357; 0.6670 0.0034 0.1947; 0.8335 0.2359 0.1923; 0.6688 0.1614 0.4427; 0.8325 0.4129 0.4651; 0.6686 0.9952 0.6955; 0.8355 0.2253 0.6858; 0.6761 0.1698 0.9376; 0.8468 0.4048 0.9462; 0.6601 0.4978 0.1988; 0.8269 0.7669 0.1863; 0.6705 0.6673 0.4507; 0.8332 0.9165 0.4426; 0.6638 0.5182 0.7009; 0.8350 0.7563 0.6931; 0.6673 0.6891 0.9401; 0.8477 0.9163 0.9369"}}, "run_times": ["one phase's search with PET-MAD, and its r²SCAN+rVV10 relaxations in our DFT code, 2 runs (96 atoms): 176 to 250 s each on 8 vCPUs (AMD EPYC).", "r²SCAN+rVV10 relaxations and responses to fields and strains, for 1 phase, in our DFT code (96 atoms): 159 s on one H200.", "the phases relaxed again in r²SCAN, in our DFT code, with steps from PET-MAD (96 atoms): 89 s on 8 vCPUs (AMD EPYC).", "r²SCAN relaxations and responses to fields and strains, for 1 phase, in our DFT code (96 atoms): 101 s on one H200.", "the phases relaxed again in PBEsol, in our DFT code, with steps from PET-MAD (96 atoms): 53 s on 8 vCPUs (AMD EPYC).", "PBEsol relaxations and responses to fields and strains, for 1 phase, in our DFT code (96 atoms): 85 s on one H200.", "the phases relaxed again in LDA, in our DFT code, with steps from PET-MAD (96 atoms): 76 s on 8 vCPUs (AMD EPYC).", "LDA relaxations and responses to fields and strains, for 1 phase, in our DFT code (96 atoms): 79 s on one H200.", "HSE06 relaxations and responses to fields and strains, for 1 phase, in our DFT code (96 atoms): 245 s on one H200."]}